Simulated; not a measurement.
{"formula": "Ca3Ta2O8", "space_group": "C2/c", "property": "elastic stiffness", "method": {"name": "r²SCAN, from the stresses under strains of about 1% with the atoms relaxed, at 0 K", "program": "dft", "known_error": "In our tests of r²SCAN on semiconductors and insulators without moments, the bulk modulus was typically 6% from the measured one (167 crystals), and the shear modulus 4%, mostly too high (57)."}, "notes": ["The constants are the independent ones, in Voigt's notation, with x along a and y in the plane of a and b.", "The first three moduli are a polycrystal's, as Hill's means of Reuss's and Voigt's bounds, and they give the sound speeds and the Debye temperature. The hydrostatic bulk modulus is a single crystal's, in the limit of zero pressure. The minimum conductivity is Cahill's estimate of what vibrations alone would carry in the same solid fully disordered, at high temperature, and isn't the crystal's.", "An elastically stable crystal can still have unstable vibrations.", "The values leave out spin–orbit coupling.", "The remaining notes are on the crystal's structure and ground state.", "In a wide-gap oxide of Ti, V, Nb, Ta, Mo or W, the gap in r²SCAN is typically 0 to 15% below the measured edge of absorption, by our tests."], "caution": "The crystal's structure or ground state is in some doubt; see the notes after the results.", "values": {"bulk_modulus_GPa": 110, "shear_modulus_GPa": 39.5, "young_modulus_GPa": 106, "poisson_ratio": 0.34, "elastically_stable": true, "elastic_constants_GPa": {"C11": 140, "C12": 90.0, "C13": 98.8, "C22": 191, "C23": 78.2, "C33": 134, "C44": 48.7, "C55": 65.7, "C66": 45.9, "C15": -23.8, "C25": 18.5, "C35": -1.5, "C46": 1.5}, "density_g_per_cm3": 5.55, "hydrostatic_bulk_modulus_GPa": 109, "bulk_modulus_bounds_GPa": [109, 111], "shear_modulus_bounds_GPa": [33.7, 45.3], "universal_anisotropy_index": 1.7, "bulk_over_shear_modulus": 2.79, "young_moduli_along_x_y_z_GPa": [48.2, 114, 60.4], "linear_compressibilities_along_x_y_z_per_TPa": [3.16, 2.08, 3.91], "longitudinal_sound_speed_km_per_s": 5.41, "transverse_sound_speed_km_per_s": 2.67, "mean_sound_speed_km_per_s": 2.99, "debye_temperature_K": 370, "minimum_lattice_thermal_conductivity_W_per_m_K": 1.0}, "structure": {"cell": {"a": 9.974, "b": 8.774, "c": 9.088, "beta": 113.41}, "sites": [["Ca", "4e", 0, 0.2223, 0.25], ["Ca", "8f", 0.1695, 0.0663, 0.0018], ["Ta", "8f", 0.0764, 0.3576, 0.6214], ["O", "8f", 0.023, 0.4199, 0.1122], ["O", "8f", 0.0602, 0.1583, 0.5293], ["O", "8f", 0.1228, 0.3117, 0.8566], ["O", "8f", 0.2227, 0.0955, 0.3169]], "relaxed_in": "r²SCAN", "starting_structure": "a calculated one from the Alexandria database"}, "ground_state": {"method": "r²SCAN", "program": "dft", "energy_above_hull_meV_per_atom": 58, "magnetic_order": "none"}, "notes_on_the_results": {"notes": ["The remaining notes are on the crystal's structure and ground state.", "Another structure of this formula, one from the Materials Project in space group I4_1/a, lies 33 meV per atom below the crystal."]}, "run_times": {"this_property": ["r²SCAN relaxation in a fixed cell for the elastic constants, 9 runs (26 atoms, 60 k-points): from 13 s (2 steps) to 28 s (5 steps) on 16 vCPUs (AMD EPYC), summing to 3.2 min."]}}